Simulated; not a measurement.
{"formula": "K7SrLu2B15O30", "space_group": "R32", "property": "electric field gradients and quadrupole couplings", "method": {"name": "r²SCAN", "program": "dft", "known_error": "In our tests on 74 crystals, 83 quadrupole couplings of various elements lay typically 10% from the measured ones, and within 25% four times in five, though small ones can be far off."}, "notes": ["The gradients are for atoms at rest. Vzz is the tensor's principal value of largest size. A coupling is the size of eQVzz/h, for the isotope's tabulated quadrupole moment Q (Stone, IAEA, INDC(NDS)-0833, 2021). A site's number counts its element's sites in the structure's order.", "Spin–orbit coupling is left out, which can move the gradients at and beside Lu. In our tests it moved some heavy elements' by next to nothing, and Bi's in Bi₂Se₃ by over half.", "The remaining notes are on the crystal's structure and ground state.", "The gap in r²SCAN is typically 20 to 30% too narrow, by our tests."], "values": {"sites": {"K1": {"Vzz_1e21_V_per_m2": 1.1, "asymmetry": 0.0, "isotope": "39K", "quadrupole_coupling_size_MHz": 1.61, "highest_NQR_line_MHz": 0.803}, "K2": {"Vzz_1e21_V_per_m2": -2.85, "asymmetry": 0.04, "isotope": "39K", "quadrupole_coupling_size_MHz": 4.15, "highest_NQR_line_MHz": 2.08}, "K3": {"Vzz_1e21_V_per_m2": -2.09, "asymmetry": 0.68, "isotope": "39K", "quadrupole_coupling_size_MHz": 3.05, "highest_NQR_line_MHz": 1.64}, "Sr": {"Vzz_1e21_V_per_m2": -13.1, "asymmetry": 0.0, "isotope": "87Sr", "quadrupole_coupling_size_MHz": 96.6, "highest_NQR_line_MHz": 16.1}, "Lu": {"Vzz_1e21_V_per_m2": -7.2, "asymmetry": 0.0, "isotope": "175Lu", "quadrupole_coupling_size_MHz": 607, "highest_NQR_line_MHz": 130}, "B1": {"Vzz_1e21_V_per_m2": -0.32, "asymmetry": 0.1, "Vzz_axis": "at 50° to its shortest bond (to O)", "isotope": "11B", "quadrupole_coupling_size_MHz": 0.315, "highest_NQR_line_MHz": 0.158}, "B2": {"Vzz_1e21_V_per_m2": 2.55, "asymmetry": 0.46, "Vzz_axis": "at 90° to its shortest bond (to O)", "isotope": "11B", "quadrupole_coupling_size_MHz": 2.5, "highest_NQR_line_MHz": 1.29}, "B3": {"Vzz_1e21_V_per_m2": 2.53, "asymmetry": 0.48, "Vzz_axis": "at 89° to its shortest bond (to O)", "isotope": "11B", "quadrupole_coupling_size_MHz": 2.49, "highest_NQR_line_MHz": 1.29}, "O1": {"Vzz_1e21_V_per_m2": 8.26, "asymmetry": 0.13, "isotope": "17O", "quadrupole_coupling_size_MHz": 5.11, "highest_NQR_line_MHz": 1.53}, "O2": {"Vzz_1e21_V_per_m2": 7.57, "asymmetry": 0.63, "isotope": "17O", "quadrupole_coupling_size_MHz": 4.69, "highest_NQR_line_MHz": 1.32}, "O3": {"Vzz_1e21_V_per_m2": 8.13, "asymmetry": 0.14, "isotope": "17O", "quadrupole_coupling_size_MHz": 5.03, "highest_NQR_line_MHz": 1.5}, "O4": {"Vzz_1e21_V_per_m2": -6.07, "asymmetry": 0.66, "isotope": "17O", "quadrupole_coupling_size_MHz": 3.76, "highest_NQR_line_MHz": 1.05}, "O5": {"Vzz_1e21_V_per_m2": -6.46, "asymmetry": 0.59, "isotope": "17O", "quadrupole_coupling_size_MHz": 4.0, "highest_NQR_line_MHz": 1.13}}}, "structure": {"cell": {"a": 13.036, "c": 15.299}, "sites": [["K", "3a", 0, 0, 0], ["K", "9d", 0.5119, 0, 0], ["K", "9e", 0.537, 0, 0.5], ["Sr", "3b", 0, 0, 0.5], ["Lu", "6c", 0, 0, 0.2747], ["B", "9d", 0.2516, 0, 0], ["B", "18f", 0.0799, 0.5324, 0.2816], ["B", "18f", 0.0978, 0.2266, 0.1343], ["O", "18f", 0.0031, 0.1871, 0.0781], ["O", "18f", 0.0064, 0.5298, 0.2134], ["O", "18f", 0.0361, 0.4388, 0.3392], ["O", "18f", 0.042, 0.8983, 0.6229], ["O", "18f", 0.0608, 0.8987, 0.2007]], "relaxed_in": "r²SCAN", "starting_structure": "a measured one from the Crystallography Open Database"}, "ground_state": {"method": "r²SCAN", "program": "dft", "energy_above_hull_meV_per_atom": 0, "magnetic_order": "none"}, "notes_on_the_results": {"notes": ["By Löwdin's projections, B1's p orbital along the axis of Vzz holds 0.58 electrons, and the two across it 0.59 each on average; B2's p orbital along the axis of Vzz holds 0.55 electrons, and the two across it 0.62 each on average; B3's p orbital along the axis of Vzz holds 0.56 electrons, and the two across it 0.63 each on average. These counts move charge from anions to cations, so they compare only between sites with like neighbours, and to about 0.03 electron. In our tests an imbalance of under 0.2 electron followed the gradient poorly."]}, "run_times": {"this_property": ["r²SCAN single point with electric field gradients (55 atoms, 54 k-points): 28 s on 16 vCPUs (AMD EPYC).", "r²SCAN single point (55 atoms, 54 k-points): 38 s on 16 vCPUs (AMD EPYC).", "Together these used 18 vCPU-minutes."]}}